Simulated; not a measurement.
{"formula": "TiCl4", "space_group": "P2_1/c", "property": "relaxed structure and ground state", "method": {"name": "BEEF-vdW", "program": "VASP 6.6.1", "in_general": "The crystal is relaxed with density functional theory in VASP, a plane-wave PAW code, using BEEF-vdW, a nonlocal van der Waals functional that was trained on molecules, solids and surfaces, with spin. DFT starts from a learned potential's guess (PET-MAD or PET-OMat) where that lies near the starting structure, and from the starting structure too where the guess goes far. A few collinear magnetic orders are tried wherever a moment survives, and the relaxation keeps the starting symmetry unless such an order lowers it. All this is at 0 K, for perfectly ordered crystals, without zero-point energy, spin–orbit coupling or a Hubbard U. VASP gives the energies, forces and stresses, and our own optimiser moves the atoms and the cell, with the stress corrected for the finite cutoff."}, "structure": {"cell": {"a": 10.175, "b": 6.759, "c": 10.184, "beta": 102.04}, "sites": [["Ti", "4e", 0.2481, 0.0748, 0.3618], ["Cl", "4e", 0.0743, 0.0735, 0.1938], ["Cl", "4e", 0.195, 0.5757, 0.0339], ["Cl", "4e", 0.3085, 0.12, 0.9165], ["Cl", "4e", 0.4148, 0.5812, 0.8016]], "relaxed_in": "BEEF-vdW", "starting_structure": "a measured one from the Crystallography Open Database", "before_relaxation": {"space_group": "P2_1/c", "cell": {"a": 9.67, "b": 6.474, "c": 9.682, "beta": 102.17}, "sites": [["Ti", "4e", 0.2491, 0.0767, 0.3667], ["Cl", "4e", 0.0686, 0.0749, 0.1911], ["Cl", "4e", 0.1932, 0.5797, 0.0447], ["Cl", "4e", 0.3102, 0.1077, 0.9235], ["Cl", "4e", 0.4228, 0.5833, 0.8043]]}}, "values": {"volume_Å3_per_atom": 34.25, "density_g_per_cm3": 1.84, "formation_energy_eV_per_atom": -1.775, "band_gap_eV": 3.31, "least_direct_gap_eV": 3.33, "magnetic_order": "none"}, "measured": ["Measured at 150 K: a = 9.670 Å, b = 6.474 Å, c = 9.682 Å and β = 102.17° (Dawson et al., Acta Crystallographica E, 2002; COD 2201249). The relaxed volume is 15.6% larger. In the measured cell, the relaxed fractional coordinates put every atom within 0.12 Å of its measured place."], "notes_on_the_results": {"notes": ["Relaxed TiCl₄: space group P2_1/c, 20 atoms in the primitive cell, 34.25 Å³ per atom, 1.84 g/cm³", "Neighbours: Ti has 4 Cl at 2.19 Å [TiCl₄ tetrahedron]. Cl1 has 1 Ti at 2.19 Å. Cl2 has 1 Ti at 2.19 Å. Cl3 has 1 Ti at 2.19 Å. Cl4 has 1 Ti at 2.19 Å.", "The strongest bonds, judged by their lengths, form separate TiCl₄ groups, and the shortest contact between those is Cl–Cl at 3.91 Å.", "Formation energy: −1.775 eV per atom, from hcp Ti (space group P6_3/mmc) and Cl₂ molecules.", "Magnetism: no moments survive from a start with parallel spins.", "Band gap (BEEF-vdW): 3.31 eV, indirect, from the zone-boundary point k = (0.5, 0, 0) to the zone-boundary point k = (0, 0.5, 0.5). The least direct gap is 3.33 eV, at a point near k = (0, 0.43, 0). Here k is in the reciprocal axes of the conventional cell."]}, "run_times": {"this_calculation": ["VASP, BEEF-vdW single point (20 atoms, 12 k-points, spin-polarised, light settings): 1.7 min on 32 vCPUs (AMD EPYC).", "The learned potential PET-OMat, finite-difference Hessian to precondition DFT's relaxation, 2 runs (20 atoms): 9 to 12 s each on 4 vCPUs (AMD EPYC).", "VASP, BEEF-vdW relaxation, 2 runs (20 atoms): 6.4 min (32 k-points, 3 steps) and 9.7 min (12 k-points, 5 steps) on 32 vCPUs.", "VASP, BEEF-vdW single point with band energies (20 atoms, 18 k-points, bands at 81 k-points): 6.8 min on 32 vCPUs (Intel Xeon).", "Together these used 13 vCPU-hours."]}}